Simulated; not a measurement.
{"formula": "BaMn2As2", "space_group": "I4/mmm", "property": "electronic permittivity and Born charges", "method": {"name": "HSE06 perturbation theory, with the ions held, on the structure from r²SCAN, in its magnetic order", "program": "dft", "known_error": "In our tests of HSE06 on 15 magnetic insulators, beside four in which it gave no value or didn't finish, the electronic permittivity was typically 6% from the measured one, and no crystal's mean error was much over 10%, except in two compounds of Eu, whose values were 20 and 51% too high."}, "notes": ["The structure's stability wasn't tested in HSE06.", "The remaining notes are on the crystal's structure and ground state.", "r²SCAN can choose the wrong magnetic order, or give one to a crystal that really has none."], "caution": "Some of these results are doubtful; see the notes after them.", "structure": {"cell": {"a": 4.162, "c": 13.491}, "sites": [["Ba", "2a", 0, 0, 0], ["Mn", "4d", 0, 0.5, 0.25], ["As", "4e", 0, 0, 0.3593]], "relaxed_in": "r²SCAN", "starting_structure": "a calculated one from the Materials Project"}, "values": {"electronic_permittivity": null, "refractive_index": null, "principal_refractive_indices": null, "birefringence": null, "reflectance_below_the_gap": null, "electronic_polarisability_Å3_per_formula_unit": null, "electronic_permittivity_tensor": null, "born_charges_e": null}, "ground_state": {"method": "r²SCAN", "program": "dft", "energy_above_hull_meV_per_atom": 0, "magnetic_order": "antiferromagnetic"}, "notes_on_the_results": {"notes": ["The numbers that follow are only as calculated, and are too unsure to count as results. The response to a field didn't converge with the k-points of our usual mesh, nor with those of a finer one.", "Electronic permittivity ε∞, with the ions held: 10.12 in the plane of a and b and 9.59 along c, with a mean of 9.94. Well below the gap and above the vibrations, the mean gives a refractive index of 3.153, and the birefringence is 0.085, with the lower index for a field along c.", "Born charges in e, as means over directions: Ba +3.27 (principal values +2.98, +2.98 and +3.86), Mn +1.13 (principal values +0.38, +1.50 and +1.50), As −2.76 (principal values −2.99, −2.99 and −2.31).", "Where the gap without exact exchange is narrow or closed, as it is here, HSE06's electronic permittivity can be far off.", "The remaining notes are on the crystal's structure and ground state.", "Without a U, the gap in r²SCAN of a compound with moments on an open d shell can be several times too narrow."]}, "run_times": {"this_property": ["HSE06 single point (5 atoms, 64 k-points, spin-polarised): 15 s on 16 vCPUs (AMD EPYC).", "HSE06 DFPT permittivity and Born charges with their ground state (5 atoms, 64 k-points, spin-polarised): 21 min on 16 vCPUs (AMD EPYC).", "HSE06 DFPT permittivity and Born charges with their ground state (5 atoms, 432 k-points, spin-polarised): 31 min on 32 vCPUs (AMD EPYC).", "PBEsol+U single point, 2 runs (5 atoms, spin-polarised): 7 s (72 k-points) and 11 s (400 k-points) on 4 vCPUs (AMD EPYC).", "PBEsol+U single point with band energies, 3 runs (5 atoms, 400 k-points, spin-polarised): from 11 s (bands at 26 k-points) to 23 s (bands at 112 k-points) on 4 vCPUs (AMD EPYC), summing to 46 s.", "Together these used 22 vCPU-hours."]}}